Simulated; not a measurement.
{"material": "amorphous SiO₂/largely crystalline HfO₂ with an oxide layer of 75% Sr and 25% Y", "family": "dipole layers between amorphous silica and largely crystalline hafnia", "design": {"dopant": "Y", "codopant": "Sr", "share": 75}, "added_cations_1e14_per_cm2": {"Sr": 5.44, "Y": 1.81}, "method": "Learned potentials made this structure. NEP89 quenched the two films, and PET-MAD relaxed them, and then, with every mass set to 25 u, melted the middle of the stack at 5000 K, held it at 3200 K for 4.5 ps, cooled it to 1400 K in 9 ps and then to 100 K, and relaxed it. r²SCAN at 500 eV (PAW, Γ point, dipole correction) then relaxed it for up to 12 steps, towards 0.12 eV/Å. Atoms tagged 0 stayed where the potentials put them, and those tagged 2 moved as one body. The undoped stacks' and crystalline oxides' values were calculated beforehand in the DFT code, with the same PAW files. A threshold shift is the vacuum step of a blank, which is the same stack with a layer of HfO₂, less this stack's.", "check_against_measurements": "This method missed its check: for six elements, differences between mean shifts were 0.32 V off, where 0.25 was allowed and predicting no change gives 0.44. That supports a large change's direction, and not its size. The other quantities are unchecked. Measured with Sr alone, in other stacks: the most negative of five caps of unknown dose (Kirsch et al., Applied Physics Letters, 2008), whose shifts were 0.25 to 0.6 V in size (Sivasubramani et al., VLSI Symposium 2007). Measured with Y alone, in other stacks: −0.14 V for 0.1 nm of its oxide, and −0.22 V for 0.7 nm (Zheng et al., IEEE Transactions on Electron Devices, 2022).", "limits": "There is no silicon channel, gate metal or fixed charge, and the layer was put at the interface by hand. The potentials have no explicit long-range electrostatics. PET-MAD's energies favour large dipoles more than r²SCAN's do, so it probably exaggerates differences between layers. The slab's free faces can set its gap. The melt's height is fixed by an assumed volume for each oxide, which the added thickness mostly repeats.", "note": "This is one small glass. Its step scatters from glass to glass by 0.6 to 1.2 V, depending on the layer, so only the mean of many is a prediction. A state's shares are as the DFT code divides it among the atoms, and another division would give other shares.", "zero_of_the_shifts": "The blank only adds HfO₂ to HfO₂, which should shift nothing, yet its vacuum step lies 0.26 ± 0.05 V from that of the stack with no layer, for an unknown cause. So the zero of these shifts is unsure by about that much, and those from the blank were mostly more negative than the measured ones.", "threshold_shift_of_all_cells_V": {"mean": -1.021, "standard_error": 0.069, "cells": 126, "mean_from_the_stack_with_no_layer": -0.76}, "r2SCAN": {"vacuum_step_hafnia_less_silica_eV": -0.378, "slab_gap_eV": 4.063, "highest_filled_state_shares": {"O": 0.95, "Si": 0.05, "Hf": 0.0, "Sr": 0.01, "Y": 0.0}, "lowest_empty_state_shares": {"O": 0.62, "Si": 0.13, "Hf": 0.12, "Sr": 0.1, "Y": 0.02}, "threshold_shift_V": -1.444, "largest_force_left_eV_per_angstrom": 0.123, "dopants": {"Sr": {"effective_coordination_number": 5.47, "oxygen_bond_angstrom": 2.56, "share_of_its_oxygens_on_Si": 0.34, "share_of_its_oxygens_on_Hf": 0.72}, "Y": {"effective_coordination_number": 4.7, "oxygen_bond_angstrom": 2.218, "share_of_its_oxygens_on_Si": 0.5, "share_of_its_oxygens_on_Hf": 0.6}}, "Si_O_Si_bridges": 44, "oxygens_on_one_Si": 8, "O_O_bonds": 0}, "structure_from_the_learned_potentials": {"cell_angstrom": [10.5, 10.5, 29.0], "elements": "O O Si O O O O O O Si Si Si Si O O Si O Si O O O Si Si O O Si O O Si O O O O Si O Si Si O O Si O O O O O O O O Si O O O Si O O O O Si Si Si Si O Si Si O O O O O Si O O Hf O O Hf O Hf Hf O O O Hf Hf O O Hf O Hf O Hf O O O Hf O Hf O O O O O Hf O O O O O O O O O O O O O O O O Hf O O Hf Hf O O O Hf O O Hf Hf O O O Hf O O Hf Hf O Hf Hf Hf O O O Sr Sr O Y Sr O Sr O Sr Sr O O O Y", "tags": "11001001010010001110111011101010100111100110100101100101011000010011101021212121212121112222221211111221222211121111211111121122221122221221212211111111111111111", "positions_angstrom": [[3.37, 10.403, 11.678], [4.328, 8.967, 9.75], [0.344, 5.976, 6.148], [9.718, 9.804, 5.337], [5.403, 2.819, 10.388], [4.152, 6.838, 7.835], [7.251, 0.693, 5.221], [0.448, 4.605, 10.368], [0.529, 8.757, 7.455], [8.35, 9.681, 10.643], [0.458, 9.596, 8.828], [3.5, 6.407, 6.408], [6.281, 5.28, 13.518], [6.832, 5.11, 6.698], [0.654, 3.058, 7.88], [5.507, 4.121, 6.567], [7.147, 10.252, 9.706], [9.781, 5.809, 10.117], [8.424, 5.453, 9.202], [6.113, 8.684, 7.841], [3.725, 1.197, 9.324], [4.303, 2.799, 9.227], [1.85, 3.816, 10.578], [4.323, 5.068, 5.951], [2.133, 0.339, 13.972], [3.217, 9.85, 13.216], [7.049, 6.7, 13.319], [5.189, 3.599, 8.075], [0.3, 2.061, 9.184], [5.562, 2.706, 5.695], [6.568, 4.527, 12.12], [8.28, 10.356, 7.424], [0.199, 3.082, 18.935], [6.818, 10.139, 8.108], [4.544, 0.043, 5.305], [3.32, 10.249, 10.06], [3.656, 4.003, 13.218], [7.864, 8.365, 11.436], [9.666, 9.352, 9.758], [5.759, 1.071, 5.858], [3.595, 9.379, 7.455], [6.815, 4.592, 14.872], [1.366, 2.259, 10.418], [9.48, 6.137, 7.078], [3.238, 2.942, 17.19], [8.721, 3.647, 7.428], [3.735, 7.748, 5.446], [1.818, 9.535, 9.809], [0.486, 8.895, 5.821], [9.353, 2.118, 9.986], [0.206, 7.012, 9.714], [1.92, 6.02, 6.626], [4.563, 8.34, 8.259], [7.337, 2.108, 11.908], [1.916, 9.595, 5.376], [3.076, 3.849, 9.494], [0.292, 7.362, 5.252], [8.39, 7.266, 12.528], [6.043, 3.028, 11.814], [8.717, 0.44, 5.953], [3.476, 9.358, 5.827], [0.119, 4.393, 5.669], [10.071, 3.192, 6.664], [8.914, 1.849, 11.57], [9.642, 1.796, 5.951], [0.574, 0.648, 8.451], [4.565, 9.756, 14.1], [2.758, 3.546, 14.466], [9.159, 6.086, 11.656], [8.234, 5.179, 7.565], [8.934, 0.214, 11.752], [5.866, 0.78, 7.454], [6.638, 5.988, 22.252], [9.196, 8.293, 19.602], [4.889, 7.102, 21.961], [8.347, 10.071, 19.615], [6.636, 4.615, 23.724], [4.956, 5.095, 19.487], [1.39, 3.325, 23.352], [6.561, 0.41, 20.193], [3.14, 4.616, 23.723], [5.946, 5.296, 17.582], [8.389, 8.575, 23.348], [10.206, 1.833, 17.313], [1.391, 9.83, 21.766], [10.02, 0.741, 15.528], [6.7, 7.166, 17.612], [6.661, 5.735, 20.143], [3.137, 5.988, 22.25], [3.138, 9.865, 23.724], [10.139, 0.742, 22.248], [10.138, 4.618, 23.725], [3.139, 2.175, 23.779], [6.639, 7.424, 23.777], [1.483, 10.113, 19.475], [1.39, 4.579, 21.768], [2.116, 4.665, 16.18], [1.374, 5.618, 18.009], [3.094, 8.827, 19.516], [1.063, 6.053, 15.29], [1.306, 0.664, 17.8], [8.387, 4.58, 21.77], [8.389, 3.324, 23.352], [10.186, 0.414, 20.153], [10.139, 2.176, 23.776], [3.138, 7.424, 23.775], [4.889, 1.853, 21.962], [10.139, 7.427, 23.776], [5.971, 1.811, 15.983], [8.632, 0.735, 17.989], [4.927, 7.399, 18.705], [8.387, 9.829, 21.764], [8.698, 6.647, 17.242], [6.881, 9.009, 18.509], [4.687, 0.254, 18.064], [3.066, 0.788, 20.114], [8.388, 7.104, 21.961], [3.291, 3.564, 19.866], [0.992, 8.314, 18.209], [4.032, 2.091, 18.77], [3.096, 6.005, 19.974], [3.581, 6.008, 16.576], [6.523, 3.517, 16.684], [6.638, 0.739, 22.252], [0.481, 3.293, 15.958], [5.762, 3.159, 18.801], [10.138, 9.868, 23.718], [1.39, 8.575, 23.348], [4.888, 9.826, 21.767], [1.39, 1.856, 21.961], [10.096, 6.939, 18.632], [1.46, 4.401, 19.689], [4.89, 4.577, 21.766], [6.639, 2.174, 23.778], [6.639, 9.866, 23.723], [4.889, 8.572, 23.351], [10.233, 5.623, 20.111], [8.388, 1.855, 21.961], [3.138, 0.739, 22.252], [2.885, 7.33, 18.082], [1.388, 7.104, 21.96], [5.048, 9.488, 19.512], [10.138, 5.99, 22.252], [4.89, 3.324, 23.35], [2.573, 8.343, 13.354], [3.031, 8.598, 16.463], [4.788, 2.862, 12.883], [3.749, 0.823, 15.856], [0.828, 8.001, 11.704], [6.18, 7.956, 15.941], [4.211, 7.616, 15.001], [0.785, 8.76, 15.386], [2.581, 4.217, 11.996], [9.331, 5.197, 15.306], [8.405, 3.365, 17.089], [7.31, 10.386, 16.092], [8.282, 3.548, 19.665], [9.846, 2.555, 12.653], [9.48, 7.83, 13.563], [4.586, 5.388, 13.591], [0.684, 1.973, 14.19]]}, "structure_after_r2SCAN": {"cell_angstrom": [10.5, 10.5, 29.0], "elements": "O O Si O O O O O O Si Si Si Si O O Si O Si O O O Si Si O O Si O O Si O O O O Si O Si Si O O Si O O O O O O O O Si O O O Si O O O O Si Si Si Si O Si Si O O O O O Si O O Hf O O Hf O Hf Hf O O O Hf Hf O O Hf O Hf O Hf O O O Hf O Hf O O O O O Hf O O O O O O O O O O O O O O O O Hf O O Hf Hf O O O Hf O O Hf Hf O O O Hf O O Hf Hf O Hf Hf Hf O O O Sr Sr O Y Sr O Sr O Sr Sr O O O Y", "tags": "11001001010010001110111011101010100111100110100101100101011000010011101021212121212121112222221211111221222211121111211111121122221122221221212211111111111111111", "positions_angstrom": [[3.393, 10.652, 11.49], [4.332, 8.989, 9.732], [0.344, 5.976, 6.148], [9.718, 9.804, 5.337], [5.331, 2.599, 10.28], [4.152, 6.838, 7.835], [7.251, 0.693, 5.221], [0.426, 4.719, 10.274], [0.529, 8.757, 7.455], [8.371, 9.771, 10.595], [0.458, 9.596, 8.828], [3.5, 6.407, 6.408], [6.17, 5.384, 13.209], [6.832, 5.11, 6.698], [0.654, 3.058, 7.88], [5.507, 4.121, 6.567], [7.11, 10.304, 9.699], [9.702, 5.912, 10.118], [8.383, 5.512, 9.178], [6.113, 8.684, 7.841], [3.598, 1.194, 9.079], [4.238, 2.74, 9.123], [1.798, 3.876, 10.447], [4.323, 5.068, 5.951], [2.019, 0.489, 13.722], [3.159, 10.051, 12.979], [6.875, 6.829, 13.07], [5.189, 3.599, 8.075], [0.268, 2.05, 9.154], [5.562, 2.706, 5.695], [6.365, 4.636, 11.785], [8.28, 10.356, 7.424], [0.082, 3.386, 18.561], [6.818, 10.139, 8.108], [4.544, 0.043, 5.305], [3.277, 10.271, 9.924], [3.609, 4.078, 13.05], [7.901, 8.459, 11.392], [9.584, 9.454, 9.622], [5.759, 1.071, 5.858], [3.595, 9.379, 7.455], [6.77, 4.673, 14.517], [1.301, 2.326, 10.406], [9.48, 6.137, 7.078], [3.199, 3.244, 16.902], [8.721, 3.647, 7.428], [3.735, 7.748, 5.446], [1.834, 9.522, 9.726], [0.486, 8.895, 5.821], [9.292, 2.17, 9.869], [0.12, 7.166, 9.933], [1.92, 6.02, 6.626], [4.563, 8.34, 8.259], [7.285, 2.222, 11.857], [1.916, 9.595, 5.376], [3.052, 3.845, 9.41], [0.292, 7.362, 5.252], [8.338, 7.316, 12.444], [5.959, 3.069, 11.646], [8.717, 0.44, 5.953], [3.476, 9.358, 5.827], [0.119, 4.393, 5.669], [10.071, 3.192, 6.664], [8.844, 1.97, 11.457], [9.642, 1.796, 5.951], [0.574, 0.648, 8.451], [4.51, 10.027, 13.875], [2.742, 3.529, 14.271], [9.031, 6.026, 11.657], [8.234, 5.179, 7.565], [8.914, 0.348, 11.69], [5.866, 0.78, 7.454], [6.482, 6.398, 21.832], [9.183, 8.689, 19.222], [4.733, 7.512, 21.542], [8.193, 10.415, 19.217], [6.48, 5.025, 23.305], [4.797, 5.448, 19.083], [1.234, 3.735, 22.933], [6.411, 0.811, 19.772], [2.984, 5.026, 23.303], [5.782, 5.585, 17.147], [8.233, 8.985, 22.928], [10.052, 2.088, 16.978], [1.235, 10.24, 21.346], [9.935, 1.014, 15.161], [6.6, 7.417, 17.357], [6.517, 6.161, 19.683], [2.981, 6.398, 21.83], [2.982, 10.275, 23.304], [9.983, 1.152, 21.828], [9.982, 5.028, 23.305], [2.983, 2.585, 23.359], [6.483, 7.834, 23.357], [1.324, 10.427, 19.084], [1.234, 4.989, 21.349], [2.063, 4.838, 15.848], [1.177, 5.907, 17.536], [2.933, 9.151, 19.142], [1.143, 5.906, 14.48], [1.178, 0.903, 17.358], [8.231, 4.99, 21.35], [8.233, 3.734, 22.932], [10.028, 0.825, 19.709], [9.983, 2.586, 23.357], [2.982, 7.834, 23.355], [4.733, 2.263, 21.542], [9.983, 7.837, 23.356], [5.806, 2.072, 15.702], [8.47, 0.904, 17.498], [4.748, 7.67, 18.317], [8.231, 10.239, 21.344], [8.569, 6.863, 16.94], [6.734, 9.222, 18.317], [4.548, 0.542, 17.753], [2.86, 1.155, 19.712], [8.232, 7.514, 21.541], [3.165, 3.911, 19.494], [0.869, 8.627, 17.739], [3.994, 2.407, 18.49], [2.896, 6.342, 19.545], [3.411, 6.294, 16.212], [6.403, 3.756, 16.374], [6.482, 1.149, 21.832], [0.394, 3.511, 15.684], [5.692, 3.517, 18.496], [9.982, 10.278, 23.298], [1.234, 8.985, 22.929], [4.732, 10.236, 21.348], [1.234, 2.266, 21.542], [9.978, 7.272, 18.251], [1.326, 4.727, 19.292], [4.734, 4.987, 21.347], [6.483, 2.584, 23.358], [6.483, 10.276, 23.304], [4.733, 8.982, 22.931], [10.099, 5.956, 19.709], [8.232, 2.265, 21.541], [2.982, 1.149, 21.833], [2.739, 7.647, 17.694], [1.232, 7.514, 21.54], [4.905, 9.775, 19.178], [9.982, 6.4, 21.833], [4.734, 3.734, 22.93], [2.605, 8.516, 13.092], [2.96, 8.908, 16.105], [4.718, 2.937, 12.72], [3.591, 1.08, 15.6], [1.093, 6.908, 12.236], [6.14, 8.256, 15.685], [4.202, 7.88, 14.721], [0.67, 9.328, 15.184], [2.499, 4.381, 11.861], [9.26, 5.38, 15.022], [8.294, 3.589, 16.757], [7.118, 10.621, 15.596], [8.181, 3.962, 19.278], [9.751, 2.819, 12.449], [9.393, 7.726, 13.581], [4.483, 5.484, 13.371], [0.654, 2.22, 13.887]]}, "run_times": ["melt and quench of 2 cells with the learned potential PET-MAD, 64 runs (161 atoms): 2,506 to 7,075 s each on 4 vCPUs (AMD EPYC, Intel Xeon).", "r²SCAN relaxation, 128 runs (161 atoms): 135 to 1,122 s each on 16 vCPUs (AMD EPYC, Intel Xeon).", "HSE06 single point, 4 runs (161 atoms): 545 to 1,214 s each on 16 vCPUs (AMD EPYC, Intel Xeon)."]}